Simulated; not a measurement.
{"formula": "MgPt7Ge2", "space_group": "I4/mmm", "property": "electric field gradients and quadrupole couplings", "method": {"name": "r²SCAN", "program": "dft", "known_error": "These runs use's own PAW data, which differ from the ground state's."}, "notes": ["The gradients are for atoms at rest. Vzz is the tensor's principal value of largest size. A coupling is the size of eQVzz/h, for the isotope's tabulated quadrupole moment Q (Stone, IAEA, INDC(NDS)-0833, 2021). A site's number counts its element's sites in the structure's order.", "Spin–orbit coupling is left out, which can move the gradients at and beside Pt. In our tests it moved some heavy elements' by next to nothing, and Bi's in Bi₂Se₃ by over half."], "caution": "Some of these results are doubtful; see the notes after them.", "values": {"sites": {"Mg": {"Vzz_1e21_V_per_m2": -0.09, "asymmetry": 0.0, "isotope": "25Mg", "quadrupole_coupling_size_MHz": 0.431, "highest_NQR_line_MHz": 0.129}, "Pt1": {"Vzz_1e21_V_per_m2": -8.71, "asymmetry": 0.0, "Vzz_axis": "along c"}, "Pt2": {"Vzz_1e21_V_per_m2": 6.18, "asymmetry": 0.0, "Vzz_axis": "along c"}, "Pt3": {"Vzz_1e21_V_per_m2": -6.8, "asymmetry": 0.88, "Vzz_axis": "at right angles to c"}, "Ge": {"Vzz_1e21_V_per_m2": 1.09, "asymmetry": 0.0, "isotope": "73Ge", "quadrupole_coupling_size_MHz": 5.17, "highest_NQR_line_MHz": 0.861}}}, "structure": {"cell": {"a": 4.008, "c": 19.96}, "sites": [["Mg", "2a", 0, 0, 0], ["Pt", "2b", 0, 0, 0.5], ["Pt", "4d", 0, 0.5, 0.25], ["Pt", "8g", 0, 0.5, 0.0986], ["Ge", "4e", 0, 0, 0.3271]], "relaxed_in": "r²SCAN", "starting_structure": "a calculated one from the Alexandria database"}, "ground_state": {"method": "r²SCAN", "program": "dft", "energy_above_hull_meV_per_atom": 0, "magnetic_order": "none"}, "notes_on_the_results": {"notes": ["By Löwdin's projections in the DFT code, Pt1's d orbitals hold 9.18 electrons, and dxy + dx²−y² − (dxz + dyz)/2 − dz² is +0.08, with z along the axis of Vzz; Pt2's d orbitals hold 9.03 electrons, and dxy + dx²−y² − (dxz + dyz)/2 − dz² is −0.02, with z along the axis of Vzz; Pt3's d orbitals hold 9.10 electrons, and dxy + dx²−y² − (dxz + dyz)/2 − dz² is +0.17, with z along the axis of Vzz. These counts move charge from anions to cations, so they compare only between sites with like neighbours, and to about 0.03 electron. A positive imbalance makes Vzz more positive, but uneven p orbitals, which aren't counted, often outweigh it.", "The gradient at Pt1, Pt2 and Pt3 is what is left of large parts that cancel.", "At Mg and Ge, a coarser mesh of k-points may change the gradient by up to a quarter, or by 0.04 × 10²¹ V/m² where it is small.", "We haven't compared a gradient at Pt1, Pt2 and Pt3 with measurement, so the known error doesn't cover it.", "Where the asymmetry is near 1, Vzz's sign and axis say little."]}, "run_times": {"this_property": ["r²SCAN single point with electric field gradients (10 atoms, 2,700 k-points): 77 s on 4 vCPUs (Intel Xeon).", "r²SCAN single point with electric field gradients on a coarser k-mesh as a check (10 atoms, 1,152 k-points): 38 s on 4 vCPUs (Intel Xeon).", "r²SCAN single point (10 atoms, 576 k-points): 27 s on 4 vCPUs (AMD EPYC).", "Together these used 9.5 vCPU-minutes."]}}